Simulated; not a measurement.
{"formula": "SrNi2Bi2", "space_group": "P2_1/m", "property": "Bader charges", "method": {"name": "r²SCAN, with Bader's analysis of the density", "program": "our DFT code", "known_error": "In our tests on over 100 crystals, our DFT code's and VASP's mean charges of an element differed by 0.01 e in the median, and by about 0.3 e at most, in perchlorates, where our DFT code's match a calculation with all the electrons."}, "notes": ["Sites are numbered by element in the order of the structure's list, and are given only where an element's atoms differ by 0.05 e or more.", "A Bader charge is not an oxidation state: in a salt it's usually smaller, and in an alloy it also counts how the atoms share the space.", "Our own script averages the atoms' charges, and gives any maximum of the density on a bond between two like atoms of a non-metal or metalloid to those atoms.", "Electrons between the atoms, as in an electride, count as an atom's unless the density has a maximum there.", "The values leave out spin–orbit coupling."], "structure": {"cell": {"a": 4.725, "b": 4.624, "c": 10.355, "beta": 91.81}, "sites": [["Sr", "2e", 0.2407, 0.25, 0.2381], ["Ni", "2e", 0.2553, 0.25, 0.6244], ["Ni", "2e", 0.8092, 0.25, 0.0007], ["Bi", "2e", 0.2837, 0.25, 0.8785], ["Bi", "2e", 0.7496, 0.25, 0.5018]], "relaxed_in": "r²SCAN", "starting_structure": "a calculated one from the Alexandria database"}, "values": {"mean_charges_e": {"Sr": 1.39, "Ni": -0.35, "Bi": -0.35}, "charges_of_unlike_sites_e": {"Ni1": -0.39, "Ni2": -0.31, "Bi1": -0.46, "Bi2": -0.23}, "mean_basin_volumes_Å3": {"Sr": 19.5, "Ni": 17.4, "Bi": 29.4}}, "ground_state": {"method": "r²SCAN", "program": "our DFT code", "energy_above_hull_meV_per_atom": 113, "magnetic_order": "none"}, "run_times": {"this_property": ["Our DFT code, r²SCAN single point with Bader charges (10 atoms, 384 k-points): 33 s on 16 vCPUs (Intel Xeon)."]}}